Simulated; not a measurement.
{"formula": "Ti3Ni2Ga4", "space_group": "C2/m", "property": "magnetic moments under pressure", "method": {"name": "r²SCAN, from cells of slightly less and more volume with the shape and atoms relaxed, at 0 K", "program": "dft", "known_error": "In our tests of r²SCAN on three strongly magnetic metals, the net moment's fall with pressure was within 12% of the measured one in two of them, but three times too small in YFe₂, and in 29 crystals whose d ln m/d ln V was 1 or more, another meta-GGA found no magnetic order in half, and typically differed by a factor of two in the rest."}, "caution": "The crystal's structure or ground state is in some doubt; see the notes after the results.", "values": {"log_moment_slope_with_log_volume": 3.98, "hydrostatic_bulk_modulus_GPa": 137}, "structure": {"cell": {"a": 9.211, "b": 4.17, "c": 7.746, "beta": 120.07}, "sites": [["Ti", "2a", 0, 0, 0], ["Ti", "4i", 0.3389, 0, 0.3291], ["Ni", "4i", 0.3918, 0, 0.723], ["Ga", "4i", 0.0848, 0, 0.4102], ["Ga", "4i", 0.3055, 0, 0.9629]], "relaxed_in": "r²SCAN", "starting_structure": "a calculated one from the Alexandria database"}, "ground_state": {"method": "r²SCAN", "program": "dft", "energy_above_hull_meV_per_atom": 18, "magnetic_order": "ferromagnetic", "kind_of_order_is_decided_in_this_method": false}, "notes_on_the_results": {"notes": ["With 2% less and more volume (steps of 0.02 in ln V), and the shape and atoms relaxed, in the same magnetic order, the pressure changes by +2.85 and −2.62 GPa, which is a bulk modulus of 137 GPa. Each 1% of volume changes a by 0.36%, b by 0.27% and c by 0.28%, and the angles too.", "The integral of the spin density's size, which is 0.25 μB per atom, changes by −8.60% when squeezed and by +7.32% when stretched, so d ln m/d ln V is 3.98. The net moment changes by −0.151 and +0.125 μB per formula unit.", "The remaining notes are on the crystal's structure and ground state.", "The magnetic order is undecided, since the lowest states are too close to rank with confidence. DFT often gives a metal weak moments that the real one lacks, so this one's may not be real."]}, "run_times": {"this_property": ["r²SCAN relaxation in a fixed cell, 7 runs (9 atoms, 720 k-points, spin-polarised): from 32 s to 77 s (both of those: 2 steps) on 16 vCPUs, summing to 5.5 min."]}}